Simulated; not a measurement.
{"formula": "Bi2O2Se", "space_group": "I4/mmm", "property": "the gap in a hybrid whose exact exchange follows the crystal's screening at every distance", "method": {"name": "a range-separated dielectric-dependent hybrid, starting from the crystal as relaxed in r²SCAN", "program": "dft", "run_in": "DD-RSH-CAM with spin–orbit coupling", "in_general": "DD-RSH-CAM (Chen et al., 2018, Phys. Rev. Materials 2, 073803) has full exact exchange at short range, and at long range a share 1/ε∞, by r²SCAN. Elements beyond Ni bring spin–orbit coupling, except beside some lanthanides. Zero-point motion is omitted. On 37 semiconductors without O or Cu, at measured cells, its mean error was 0.16 eV, and plain HSE06's 0.22. Many oxides' gaps are 0.5 to 1 eV too wide. The DFT code gives the permittivity, the screening and the levels. Our own scripts fit the range, and find the band edges, taking levels between the k-mesh's points from a like hybrid of shorter range."}, "notes": ["The DFT code calculated the crystal as relaxed in r²SCAN, with no atom moved, and made its orbitals self-consistent in the dielectric-dependent hybrid DD-RSH-CAM. Here its share of exact exchange falls from 100% at short range to 9.1% at long range, and the rest is PBE's. The share is half way down when two electrons are 0.37 Å apart."], "values": {"band_gap_by_DD-RSH-CAM_in_eV": 0.83, "excess_of_the_least_direct_gap_over_the_band_gap_by_DD-RSH-CAM_in_eV": 0.85, "electronic_permittivity_by_r²SCAN": 10.96, "inverse_range_of_the_screening_in_Å⁻¹": 1.29}, "structure": {"cell": {"a": 3.893, "c": 12.287}, "sites": [["Bi", "4e", 0, 0, 0.3524], ["O", "4d", 0, 0.5, 0.25], ["Se", "2a", 0, 0, 0]], "relaxed_in": "r²SCAN", "starting_structure": "a calculated one from the Materials Project"}, "notes_on_the_results": {"notes": ["The share at long range is the inverse of the electronic permittivity, which by perturbation theory in r²SCAN is 11.0, the mean of the principal values 9.2, 11.9 and 11.9.", "The inverse range, μ = 1.29 Å⁻¹, is fitted to the screening, as calculated at 384 wavevectors in the random-phase approximation on r²SCAN's bands.", "Band gap in DD-RSH-CAM, with spin–orbit coupling: 0.83 eV, indirect, from the zone-boundary point k = (0.5, 0, 0.5) to Γ. The least direct gap is 1.67 eV, at Γ. Without the coupling the band gap is 1.06 eV. Here k is in the reciprocal axes of the conventional cell."]}, "run_times": {"this_calculation": ["r²SCAN DFPT permittivity and Born charges with their ground state (5 atoms, 147 k-points, 1,728-point k-mesh for the field's response in a reduced basis, 4,608-point k-mesh for the sum of the electric susceptibility): 4.0 min on 16 vCPUs (AMD EPYC).", "RPA@r²SCAN dielectric matrix at one q-point with its ground state (5 atoms, 9 k-points, 836 empty bands, 150 eV screening cutoff): 16 s on 4 vCPUs (AMD EPYC).", "DD-RSH-CAM single point (5 atoms, 147 k-points): 12 s on 16 vCPUs (AMD EPYC).", "DD-RSH-CAM's screened stand-in single point with band energies (5 atoms, 147 k-points, bands at 4 k-points): 53 s on 16 vCPUs (AMD EPYC).", "DD-RSH-CAM+SOC single point (5 atoms, 147 k-points): 2.2 min on 16 vCPUs (Intel Xeon).", "DD-RSH-CAM's screened stand-in+SOC single point with band energies (5 atoms, 147 k-points, bands at 1 k-point): 2.5 min on 16 vCPUs (Intel Xeon).", "Together these used 2.6 vCPU-hours."]}}